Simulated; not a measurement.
{"formula": "BaLaIrO6", "space_group": "P312", "property": "magnetic ground state among collinear orders", "method": {"name": "r²SCAN", "program": "The DFT code, and the DFT code for spin–orbit coupling, in r²SCAN's locally collinear form", "known_error": "On oxides and halides that come out as metals without a U in our tests, it told rightly whether a magnet has a net moment or is an antiferromagnet in 25 of 44, and gave moments to 32 of 38 that have no magnetic order. Its competing phases and elements may have used any of our builds. Put on one zero, their energies agreed within 0.13 meV per atom in nine of ten, but about one magnetic run in fifty ended in another state."}, "notes": ["The moments are spins alone, and a site's is that within a sphere whose radius is about 0.4 of its atom's shortest bond. That holds only a third to three quarters of a 4d or 5d ion's spin.", "The values with spin–orbit coupling rest on a further run, with no atom moved and the spins started along c. All the others leave it out.", "The polarisation is averaged over about 0.1 eV.", "Without a U, r²SCAN can turn an insulating oxide or halide with moments into a metal.", "The magnetic orders were compared without spin–orbit coupling, which is strong on Ir, and can change which is lowest.", "r²SCAN can give a metal moments that are too large, or that the real one lacks, and can choose the wrong order."], "caution": "Some of these results are doubtful; see the notes after them.", "values": {"magnetic_order": "ferromagnetic", "kind_of_order_is_decided_in_this_method": true, "net_moment_μB_per_formula_unit": 2.0, "magnetisation_T": 0.15, "site_moments_μB": {"Ir": 0.77, "O": 0.12}, "spin_polarisation_at_fermi_level_percent": 100, "whole_band_gap_of_the_insulating_spin_eV": 0.93, "with_spin_orbit": {"sizes_of_spin_moments_μB": {"Ir": 0.71}, "net_spin_moment_μB_per_formula_unit": 1.87}, "without_it_on_the_same_k_points": {"sizes_of_spin_moments_μB": {"Ir": 0.77}, "net_spin_moment_μB_per_formula_unit": 2.0}, "list_of_orders": [{"order": "parallel spins", "energy_meV_per_magnetic_atom": 0}, {"order": "spins opposed in none of the Ir–Ir pairs at 5.40 Å and 1/3 at 5.79 Å", "energy_meV_per_magnetic_atom": 8.8}, {"order": "spins opposed in none of the Ir–Ir pairs at 5.40 Å and 2/3 at 5.79 Å", "energy_meV_per_magnetic_atom": 18.0}, {"order": "spins opposed in all of the Ir–Ir pairs at 5.40 Å and none at 5.79 Å", "energy_meV_per_magnetic_atom": 39}]}, "structure": {"cell": {"a": 5.789, "c": 5.401}, "sites": [["Ba", "1a", 0, 0, 0], ["La", "1d", "1/3", "2/3", 0.5], ["Ir", "1f", "2/3", "1/3", 0.5], ["O", "6l", 0.3999, 0.06, 0.7007]], "relaxed_in": "r²SCAN", "starting_structure": "a calculated one from the Alexandria database"}, "ground_state": {"method": "r²SCAN", "program": "The DFT code, and the DFT code for spin–orbit coupling, in r²SCAN's locally collinear form", "energy_above_hull_meV_per_atom": 157}, "notes_on_the_results": {"notes": ["By their coarse meshes of k-points, the list's energies can be several meV off.", "This is the lowest state found from eight collinear starts. The list's distances and energies, per Ir, are from rougher runs with fewer k-points, on the structure relaxed from parallel spins. With the two compared states relaxed and with the full k-points, the best other state of short period (spins opposed in none of the pairs at 5.40 Å and 2/3 at 5.79 Å) lies 15.4 meV per Ir higher. An order that turns over less often, as with two layers up and two down, or unevenly, as with one spin in four, lies closer to parallel spins, at +8.4 meV per Ir with the full k-points, but isn't counted as the best other state. The list leaves out further states, from +47 up.", "The Ir ions lie on a symmetry axis and, by a rough count from the net moment, may have their d level partly filled. Uniform strains that split it led to no clearly lower state, but no run started from a Jahn–Teller distortion that alternates from ion to ion. So r²SCAN could have missed a gap that needs such a distortion, or an order of the orbitals or charges.", "It is a half-metal, with its gap in the minority spin.", "With spin–orbit coupling, Ir's spin density can point many ways within each atom, and r²SCAN has no unique form for that. The run with it takes the locally collinear form, which follows the spin's direction at each point. The gap and Ir's spin can depend strongly on that choice, and on the code. The projected form, which is the DFT code's default and takes only the spin along one axis, tends to give narrower gaps, and the multicollinear form wider ones. None is known to be the most accurate.", "The integral of the spin density's size, whatever its direction, is 1.96 μB per formula unit with the coupling and 2.09 without it."]}}